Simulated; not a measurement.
{"formula": "C6H20CoN2O12", "space_group": "P-1", "property": "relaxed structure and formation energy", "method": {"name": "r²SCAN+U+rVV10 (U = 2.3 eV on Co)", "program": "dft", "known_error": "On molecular and organic crystals with hydrogen in our tests, none with a Hubbard U, it put 14 formation energies 0.1 eV per atom below their measured enthalpies, and made volumes 5% too small, on average. Its competing phases and elements may have used any of our builds. Put on one zero, their energies agreed within 0.13 meV per atom in nine of ten, but about one magnetic run in fifty ended in another state."}, "notes": ["DFT took every step of the relaxation. No distortion of lower symmetry was looked for, except any that an order of spins or orbitals brings, so the crystal may be unstable against one.", "The hull is built from a list of measured and predicted phases of these elements, in the same method. Most of those were relaxed by a learned potential and then loosely by DFT, which in a few left the potential's cell as it was.", "The energies of the metals with a U, and of O₂, F₂ and Cl₂, each have a shift that is fitted to measured formation enthalpies.", "The formation energy leaves out zero-point energy, which matters with so much hydrogen, and in our tests those of compounds rich in N–H bonds lay 0.06 to 0.19 eV per atom below their measured enthalpies.", "An organic compound can lie far above the hull and still keep, since its bonds change only over high barriers.", "The groups are judged by their atoms' distances, and leave out bonds to metals.", "A label such as H1 counts that element's sites, in the structure's order.", "The formation energy is relative to N₂ molecules, H₂ molecules, Co's fitted energy, graphite and O₂'s fitted energy.", "Our list of phases has no other structure of this formula, so none was compared.", "In our tests on oxides, the gap in r²SCAN with a U missed measured ones by 0.5 eV on average, and was about as often too wide as too narrow.", "r²SCAN+U+rVV10 can choose the wrong magnetic order, or give one to a crystal that really has none."], "caution": "Some of these results are doubtful; see the notes after them.", "values": {"formation_energy_eV_per_atom": -0.898, "energy_above_hull_meV_per_atom": 42, "band_gap_eV": 3.82, "gap_is_direct": false, "least_direct_gap_eV": 3.84, "density_g_per_cm3": 1.87, "volume_Å3_per_atom": 8.04, "magnetic_order": "ferromagnetic", "kind_of_order_is_decided_in_this_method": false, "net_moment_μB_per_formula_unit": 3.0, "covalent_groups_of_non_metals_per_formula_unit": {"NH4": 2, "H2O": 4, "C3H2O4": 2}, "dimensions_of_bonding": 0, "is_polar": false, "nearest_neighbours_Å": {"H–O": 0.97, "N–H": 1.03, "H–C": 1.09, "C–O": 1.25, "Co–O": 2.05}, "neighbours": {"N": "4 H (3 at 1.03 and 1 at 1.04 Å)", "H1": "1 N at 1.04 Å, facing 1 O at 1.73 Å (N–H···O 178°)", "H2": "1 N at 1.03 Å, facing 1 O at 2.05 Å (N–H···O 159°)", "H3 and H5": "1 N at 1.03 Å, facing 1 O at 1.83 to 1.96 Å (N–H···O 150 to 163°)", "H4, H7 and H8": "1 O at 0.99 to 1.00 Å, facing 1 O at 1.61 to 1.68 Å (O–H···O 165 to 169°)", "H6": "1 O at 0.97 Å, facing 1 O at 1.97 Å (O–H···O 145°)", "H9 and H10": "1 C at 1.09 to 1.10 Å", "Co": "6 O (2 at 2.05, 2 at 2.07 and 2 at 2.09 Å) [CoO₆ octahedron, angles 86 to 94°]", "C1 and C2": "2 O at 1.25 to 1.27 Å (122° apart) and 1 C at 1.52 Å", "C3": "2 H at 1.09 and 1.10 Å (107° apart) and 2 C at 1.52 Å (C–C–C 118°)", "O1 and O2": "1 C at 1.26 to 1.27 Å and 1 Co at 2.05 to 2.07 Å (C–O–Co 128°)", "O3 and O5": "1 C at 1.25 to 1.26 Å", "O4": "2 H at 0.99 and 1.00 Å (110° apart) and 1 Co at 2.09 Å", "O6": "2 H at 0.97 and 0.99 Å (107° apart)"}, "lowest_mixture_of_other_formulas": [{"formula": "(NH4)2CO3·H2O", "space_group": "Pnma", "share_of_atoms": 0.415, "formation_energy_eV_per_atom": -0.868, "structure_is_from": "OQMD"}, {"formula": "H2O", "space_group": "R-3", "share_of_atoms": 0.366, "formation_energy_eV_per_atom": -1.085, "structure_is_from": "the Materials Project"}, {"formula": "CoCO3", "space_group": "R-3c", "share_of_atoms": 0.122, "formation_energy_eV_per_atom": -1.506, "structure_is_from": "the Materials Project"}, {"formula": "C", "share_of_atoms": 0.098}], "energy_above_that_mixture_meV_per_atom": 42}, "measured": ["Measured at 298 K: a = 6.950 Å, b = 7.075 Å, c = 7.433 Å, α = 89.03°, β = 73.08° and γ = 88.06° (Xu and Wang, Acta Crystallographica E, 2008; COD 2217838). The relaxed volume is 5.7% smaller. In the measured cell, the relaxed fractional coordinates put every atom but H within 0.16 Å of its measured place, and every H within 0.49 Å. A measured place of H is often rough, above all where it was found with X-rays, which hardly see H and put it too near the atom that it is bonded to.", "Measured: volume 8.52 Å³/atom (298 K, diffraction)."], "structure": {"cell": {"a": 6.763, "b": 7.052, "c": 7.157, "alpha": 92.02, "beta": 74.97, "gamma": 90.68}, "sites": [["N", "2i", 0.1745, 0.2689, 0.5001], ["H", "2i", 0.0815, 0.2555, 0.6405], ["H", "2i", 0.083, 0.2553, 0.4064], ["H", "2i", 0.2431, 0.4014, 0.4887], ["H", "2i", 0.2517, 0.2675, 0.0363], ["H", "2i", 0.2807, 0.1615, 0.4655], ["H", "2i", 0.3183, 0.9683, 0.2118], ["H", "2i", 0.3472, 0.8334, 0.3743], ["H", "2i", 0.3893, 0.1131, 0.8831], ["H", "2i", 0.3918, 0.5029, 0.7974], ["H", "2i", 0.4453, 0.7356, 0.8673], ["Co", "1a", 0, 0, 0], ["C", "2i", 0.1781, 0.6224, 0.0514], ["C", "2i", 0.2374, 0.7247, 0.6949], ["C", "2i", 0.3216, 0.6393, 0.8509], ["O", "2i", 0.0792, 0.7693, 0.1312], ["O", "2i", 0.1181, 0.8656, 0.7337], ["O", "2i", 0.1667, 0.4691, 0.1352], ["O", "2i", 0.279, 0.1296, 1.0043], ["O", "2i", 0.2987, 0.6528, 0.5265], ["O", "2i", 0.4051, 0.945, 0.2978]], "relaxed_in": "r²SCAN+U+rVV10 (U = 2.3 eV on Co)", "before_relaxation": {"source": "a measured one from the Crystallography Open Database", "space_group": "P-1", "cell": {"a": 6.95, "b": 7.075, "c": 7.433, "alpha": 89.03, "beta": 73.08, "gamma": 88.06}, "sites": [["N", "2i", 0.1772, 0.2806, 0.5011], ["H", "2i", 0.0825, 0.2715, 0.6031], ["H", "2i", 0.1082, 0.3123, 0.4274], ["H", "2i", 0.247, 0.3754, 0.5071], ["H", "2i", 0.2513, 0.2374, 0.0296], ["H", "2i", 0.2558, 0.1845, 0.4691], ["H", "2i", 0.2989, 0.9921, 0.2479], ["H", "2i", 0.3271, 0.8867, 0.3962], ["H", "2i", 0.3694, 0.1179, 0.8893], ["H", "2i", 0.3696, 0.5128, 0.8143], ["H", "2i", 0.432, 0.7108, 0.8638], ["Co", "1a", 0, 0, 0], ["C", "2i", 0.1802, 0.6198, 0.0553], ["C", "2i", 0.2349, 0.7294, 0.7083], ["C", "2i", 0.3182, 0.6385, 0.8572], ["O", "2i", 0.0789, 0.7649, 0.1328], ["O", "2i", 0.1213, 0.8738, 0.7439], ["O", "2i", 0.1752, 0.467, 0.138], ["O", "2i", 0.2733, 0.1242, 0.9906], ["O", "2i", 0.292, 0.6563, 0.5484], ["O", "2i", 0.3859, 0.9437, 0.2966]]}}, "notes_on_the_results": {"notes": ["The lowest orders that were compared lie within 1 meV per magnetic atom of each other, so in this method the crystal would order only below about 10 K, if at all, unless other pairs of spins couple more strongly.", "Its volume ends 6% smaller than in the measured structure from which it began. The calculation leaves out thermal and zero-point expansion.", "The strongest bonds, judged by their lengths, form separate CoH₈C₆O₁₀, NH₄ and H₂O groups, and the shortest contact between those is H–O at 1.61 Å. That joins two of one kind of part, and not parts of different kinds. Between atoms other than H it is O–O at 2.59 Å.", "Started from a learned potential's guess instead, DFT ends with 6 of the 41 atoms over 0.15 Å from the places that are given, by up to 0.64 Å for H, in a cell that is strained by up to 5%. That is 11 meV lower for all 41 atoms together, though on another k-mesh.", "The magnetic order is undecided, since the lowest states are too close to rank with confidence.", "Occupations of the d shells' natural orbitals, out of 1 for each spin, with U = 2.3 eV on Co: Co, majority 1.00 × 4, 0.99 and minority 0.99 × 2, 0.11 × 2, 0.03.", "The electrons with a U may settle in several states, and this is the lowest that a search found in this cell.", "The band gap is indirect, from the zone-boundary point k = (0, 0, 0.5) to the zone-boundary point k = (0.5, −0.5, 0). Both edges of the gap belong to the minority spin. The least direct gap within one spin lies at the zone-boundary point k = (0.5, 0, 0). Here k is in the reciprocal axes of the conventional cell."]}, "run_times": {"relaxation_and_ground_state": ["The learned potential PET-OMat, first guess at the structure, which DFT may not use (41 atoms): 15 s on 4 vCPUs (Intel Xeon).", "r²SCAN+U+rVV10 single point, 36 runs: from 5 s (41 atoms, 3×3×3 k-mesh, light settings) to 55 s (82 atoms, 12 k-points, spin-polarised, light settings) on 16 vCPUs, summing to 11 min.", "r²SCAN+U+rVV10 search for the lowest filling of the orbitals, 4 runs (41 atoms, 8 k-points, spin-polarised, light settings): 19 s to 1.7 min each on 16 vCPUs, summing to 4.2 min.", "r²SCAN+U+rVV10 relaxation, 11 runs (spin-polarised): from 17 s (41 atoms, 3×3×3 k-mesh, 2 steps) to 2.0 min (82 atoms, 72 k-points, 2 steps) on 16 vCPUs, summing to 10 min.", "r²SCAN+U+rVV10 single point with band energies, 2 runs (41 atoms, 144 k-points, spin-polarised): 45 s (bands at 142 k-points) and 71 s (bands at 74 k-points) on 16 vCPUs.", "Together these used 7.3 vCPU-hours."]}}